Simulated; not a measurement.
{"formula": "RhZn2", "space_group": "I4_1/amd", "property": "orbital make-up of the electronic states", "method": {"name": "r²SCAN, with Löwdin's projections of the states", "program": "our DFT code", "known_error": "In our tests on 61 crystals, our DFT code and VASP agreed within 0.05 eV on a centre and 1 point on a share nine times in ten, but another choice of orbitals often changes a share by 10 to 60% of itself, and typically moves a centre by 0.1 eV, or by 0.3 for an early metal's d and 0.7 for a metal's p."}, "notes": ["Our DFT code projects the states on free atoms' orbitals, made orthogonal by Löwdin's method, and our own script averages over energy, so counts and shares are approximate.", "A shell's centre is the mean energy of the middle 80% of its filled states, over all its element's atoms, and its marks are the means around their 10% and 90% points. Its count includes its share of the bonds, so a formally empty shell has one too.", "In our tests against measurement (in arXiv:1505.05245 and arXiv:2007.11150), r²SCAN put the d states of Zn and Cd 1.6 to 3.2 eV too high.", "Energies are from the Fermi level, and states are counted down to −12 eV, or −17 for Zn 3d. A shell may have gaps between its marks, so its centre is a mean and needn't be a level. Weight in a distant band can pull a mark far out, and the centre too.", "Densities of states are of both spins, and are converged to about 5%, except beside narrow peaks and in dips. Those at the Fermi level are averaged over about 0.1 eV, so beside a steep edge they take in its tail."], "caution": "Some of these results are doubtful; see the notes after them.", "structure": {"origin_choice": 2, "cell": {"a": 3.728, "c": 23.409}, "sites": [["Rh", "8e", 0, 0.25, 0.2994], ["Zn", "8e", 0, 0.25, 0.1259], ["Zn", "8e", 0, 0.25, 0.7866]], "relaxed_in": "r²SCAN", "starting_structure": "a calculated one from the Alexandria database"}, "values": {"filled_shells": {"Rh 4d": {"electrons_per_atom": 8.8, "centre_eV": -2.29, "lower_mark_eV": -4.8, "upper_mark_eV": -0.8}, "Zn 3d": {"electrons_per_atom": 10.0, "centre_eV": -7.48, "lower_mark_eV": -8.1, "upper_mark_eV": -6.8}}, "states_at_the_fermi_level_per_eV_per_atom": 0.35, "mean_states_per_eV_per_atom_in_ranges_from_the_fermi_level": {"−1.5 to 0 eV": 0.67, "−0.3 to 0 eV": 0.4, "0 to 0.3 eV": 0.34, "0 to 1.5 eV": 0.3}, "shares_at_the_fermi_level_percent": {"Rh 4d": 52, "Zn 3d": 2, "the rest": 46}, "states_at_the_fermi_level_per_eV_per_atom_of_its_element": {"Rh 4d": 0.55, "Zn 3d": 0.01}}, "ground_state": {"method": "r²SCAN", "program": "our DFT code", "energy_above_hull_meV_per_atom": 27, "magnetic_order": "none"}, "notes_on_the_results": {"notes": ["Within 1.5 eV of the Fermi level the density of states, per eV and atom and averaged over about 0.1 eV, is highest (1.07) at −1.35 eV. Within 1.5 eV of the Fermi level it is lowest (0.22) at +1.00 eV.", "The rest of the states lies in shells that aren't named, such as most elements' outer s, or in no orbital, as between the atoms. At the Fermi level it is so large that the named shells are a poor description. Most metals' empty p shells aren't projected on, so their neighbours' counts and shares take in part of that weight.", "The remaining notes are on the crystal's structure and ground state.", "The crystal lies 27 meV per atom above another structure of this formula, one from Alexandria in space group Cmcm."]}, "run_times": {"this_property": ["Our DFT code, r²SCAN single point with density of states (12 atoms, 10×10×10 k-mesh, 18×18×18 k-mesh for the density of states): 83 s on 16 vCPUs (Intel Xeon)."]}}